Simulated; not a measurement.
{"formula": "CaCr2O4", "space_group": "Pnma", "property": "lattice thermal conductivity", "of": {"temperature_K": 300}, "method": {"name": "the phonons' Boltzmann equation with three-phonon, four-phonon and isotope scattering but none by spins, and wave-like tunnelling between branches, on forces from r²SCAN+U", "program": "The DFT code, phono3py 4.13 and FourPhonon 1.3, with our own scripts for the force constants", "known_error": "In our test of r²SCAN near 300 K on 44 crystals that are bonded in three dimensions, it lay typically 13% above single crystals' measured values and 50% above polycrystals', and one in ten was off by a factor of 2. None of those was a metal or a magnet, or held hydrogen."}, "notes": ["The conductivity is a mean over directions, for the perfect lattice as it is at 0 K, whether or not that survives to this temperature.", "The force constants were fitted to the forces in 26 randomly displaced supercells, with Born charges found by perturbation theory with PBEsol+U, on the crystal as relaxed in that, with a U of 2.8 eV on Cr.", "The strongest bonds set the cubic forces' share, which says little of a loosely held atom.", "The carriers' medians are weighted by the heat that each mode carries, and that of the free path needn't be the product of the other two. These medians follow whichever modes still carry the heat, so more scattering can raise them.", "The carriers' speed along a direction is only its part that way, and the figures that name no direction are of the mean.", "Branches are counted from the lowest at each wavevector.", "The phonons' mesh has 195 wavevectors, and a listed mode's share of the heat is that of all its equivalent wavevectors together. The modes nearest Γ also stand for the longer waves that the mesh misses, so their shares, and those of the lowest frequencies, depend on the mesh.", "Tunnelling between branches is in the conductivity, and is left out of the shares of the heat and of the medians.", "The crystal is taken as perfectly ordered, and any mixing of its elements on one kind of site, as in a solid solution, would usually lower the conductivity, and greatly if their masses differ widely.", "An element's sites are numbered in the order in which the structure lists them.", "The heat capacity and the diffusivity too are the vibrations' alone.", "Wavevectors q are in the reciprocal axes of the conventional cell.", "The remaining notes are on the crystal's structure and ground state.", "In our tests on oxides, the gap in r²SCAN with a U missed measured ones by 0.5 eV on average, and was about as often too wide as too narrow.", "r²SCAN+U can choose the wrong magnetic order, or give one to a crystal that really has none."], "structure": {"cell": {"a": 9.091, "b": 2.967, "c": 10.64}, "sites": [["Ca", "4c", 0.2404, 0.25, 0.1594], ["Cr", "4c", 0.0596, 0.25, 0.3871], ["Cr", "4c", 0.0836, 0.25, 0.8991], ["O", "4c", 0.0827, 0.25, 0.573], ["O", "4c", 0.2977, 0.25, 0.839], ["O", "4c", 0.3833, 0.25, 0.525], ["O", "4c", 0.4726, 0.25, 0.2852]], "relaxed_in": "r²SCAN+U (U = 1 eV on Cr)", "starting_structure": "a measured one from the Crystallography Open Database"}, "values": {"conductivity_W_per_m_K": 20, "conductivity_by_axis_W_per_m_K": {"a": 14, "b": 31, "c": 16}, "isotopically_pure_conductivity_W_per_m_K": 21, "conductivity_in_100_nm_grains_W_per_m_K": 12, "conductivity_by_axis_within_one_100_nm_grain_W_per_m_K": {"a": 8.4, "b": 20, "c": 8.9}, "frequency_below_which_heat_is_carried_in_100_nm_grains_cm-1": {"50%": 154, "90%": 287}, "percent_of_heat_by_the_lowest_three_branches_in_100_nm_grains": 37, "lattice_thermal_diffusivity_mm2_per_s": 6.8, "isochoric_heat_capacity_MJ_per_m3_K": 2.99, "heat_carriers": {"median_free_path_nm": 52, "median_speed_km_per_s": 4.5, "median_lifetime_ps": 9.6, "percent_of_heat_capacity_that_carries_half_the_heat": 1.2}, "heat_carriers_along_the_best_direction": {"median_speed_km_per_s": 3.2, "median_lifetime_ps": 6.5, "percent_of_heat_capacity_that_carries_half_the_heat": 1.5}, "heat_carriers_along_the_worst_direction": {"median_speed_km_per_s": 3.2, "median_lifetime_ps": 11, "percent_of_heat_capacity_that_carries_half_the_heat": 0.57}, "frequency_below_which_heat_is_carried_cm-1": {"50%": 115, "90%": 261}, "percent_of_heat_by_frequency_cm-1": {"0 to 100": 43, "100 to 150": 22, "150 to 200": 13, "200 to 250": 10, "250 to 300": 6, "300 to 350": 3, "over 350": 3}, "percent_of_heat_by_branch": {"1": 16, "2": 21, "3": 16, "4": 6, "5": 8, "6": 2, "7 to 84": 31}, "modes_that_carry_the_most_heat": [{"branch": 3, "at": "q = (0, 1/13, 0)", "equivalent_wavevectors": 2, "frequency_cm-1": 76, "speed_km_per_s": 8.6, "lifetime_ps": 51, "percent_of_heat": 5.0}, {"branch": 2, "at": "q = (0, 1/13, 1/3)", "equivalent_wavevectors": 4, "frequency_cm-1": 68, "speed_km_per_s": 5.0, "lifetime_ps": 58, "percent_of_heat": 3.7}, {"branch": 3, "at": "q = (1/5, 1/13, 0)", "equivalent_wavevectors": 4, "frequency_cm-1": 93, "speed_km_per_s": 8.0, "lifetime_ps": 19, "percent_of_heat": 2.6}, {"branch": 2, "at": "q = (1/5, 1/13, 1/3)", "equivalent_wavevectors": 8, "frequency_cm-1": 77, "speed_km_per_s": 5.0, "lifetime_ps": 22, "percent_of_heat": 2.4}, {"branch": 3, "at": "q = (0, 0, 1/3)", "equivalent_wavevectors": 2, "frequency_cm-1": 90, "speed_km_per_s": 7.4, "lifetime_ps": 25, "percent_of_heat": 2.4}, {"branch": 5, "at": "q = (1/5, 1/13, 1/3)", "equivalent_wavevectors": 8, "frequency_cm-1": 128, "speed_km_per_s": 7.8, "lifetime_ps": 8.2, "percent_of_heat": 2.1}, {"branch": 3, "at": "q = (1/5, 0, 0)", "equivalent_wavevectors": 2, "frequency_cm-1": 60, "speed_km_per_s": 8.1, "lifetime_ps": 29, "percent_of_heat": 2.0}, {"branch": 2, "at": "q = (1/5, 1/13, 0)", "equivalent_wavevectors": 4, "frequency_cm-1": 58, "speed_km_per_s": 5.0, "lifetime_ps": 32, "percent_of_heat": 1.8}], "heat_capacity_weighted_anharmonic_linewidth_percent_of_frequency": 0.69, "cubic_forces_at_classical_thermal_displacements_percent_of_harmonic": 13, "four_phonon_percent_of_heat_carrying_phonons_scattering": 3, "tunnelling_percent_of_conductivity": 3}, "ground_state": {"method": "r²SCAN+U", "program": "dft", "energy_above_hull_meV_per_atom": 0, "magnetic_order": "antiferromagnetic"}, "notes_on_the_results": {"notes": ["The forces are those of the antiferromagnetic state that was calculated, at 0 K. Its spins then have less symmetry than the crystal, so the fit averages the force constants over their domains, and misses the harmonic forces by 0.5%. Heat that the spins carry is left out, and so is their scattering of phonons. That scattering would lower the lattice's part, above all where the spins are disordered. In our test at 300 K, MnF₂, MnO and MnTe, and NiO and Fe₂O₃ with a U, came out at 0.7 to 1.4 times their measured conductivities, but Cr₂O₃ at 3.4 times.", "The conductivity would be 3% higher without four-phonon scattering, and 2% lower in the relaxation-time approximation.", "Our own correction for the longest sound waves, which phono3py's mesh samples poorly, gives 15% of the conductivity.", "The grains' walls are taken to scatter every phonon. The conductivity in grains includes 0.54 W/(m K) of tunnelling, which was calculated again with the walls' scattering added to the modes' widths. The values by axis within one grain include tunnelling.", "By the fitted force constants, the lowest optical mode at Γ is 133 cm⁻¹, moving the atoms mostly along b, with 71% of its kinetic energy on Cr (59% on Cr1 and 13% on Cr2) and 28% on O (13% on O1); and the lowest mode of the waves that double the cell, at q = (0, 0, 1/2), is 72 cm⁻¹, moving the atoms mostly along a, with 50% of its kinetic energy on Cr (25% on Cr1 and 25% on Cr2), 31% on O and 20% on Ca. A mode can be low because its atoms are heavy, so these shares needn't show which atom is held most loosely.", "A separate calculation of its harmonic spectrum, by frozen waves, found no imaginary mode at its own wavevectors."]}, "run_times": {"this_property": ["Drawing of randomly displaced supercells: 5 s on 4 vCPUs (AMD EPYC).", "r²SCAN+U single point, 30 runs (spin-polarised): from 39 s (168 atoms, 2 k-points) to 4.2 min (280 atoms, 4 k-points) on 16 vCPUs (AMD EPYC), summing to 57 min.", "PBEsol+U single point, 2 runs (56 atoms, spin-polarised): 19 s (24 k-points) and 38 s (64 k-points) on 16 vCPUs (AMD EPYC).", "PBEsol+U relaxation (56 atoms, 24 k-points, spin-polarised, 5 steps): 46 s on 16 vCPUs (Intel Xeon).", "PBEsol+U single point with band energies, 3 runs (56 atoms, 64 k-points, spin-polarised): from 48 s (bands at 9 k-points) to 2.2 min (bands at 68 k-points) on 16 vCPUs (AMD EPYC), summing to 4.2 min.", "PBEsol+U DFPT permittivity and Born charges with their ground state (56 atoms, 36 k-points, further k-points of its own for the field's response, spin-polarised): 2.5 min on 16 vCPUs (AMD EPYC).", "phono3py and FourPhonon, phonon Boltzmann transport with three-phonon scattering and randomly sampled four-phonon processes, after a fit of force constants to given forces (28 atoms, 195 three-phonon q-points): 5.5 min on 16 vCPUs (Intel Xeon).", "Together these used 19 vCPU-hours."]}}